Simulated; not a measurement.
{"formula": "MgZn3Te4", "space_group": "I-42m", "property": "phonon spectrum", "method": {"name": "harmonic phonons by finite displacements in r²SCAN+rVV10", "program": "The DFT code for the forces and phonopy 4.13 for the interpolation, with our own scripts for the force constants and sums", "known_error": "In our tests of r²SCAN on insulators without moments, the highest optical frequency at Γ, without any longitudinal shift, was typically 1.3% from the measured one (91 crystals) and the entropy at 298 K 1.2% (62), with nine in ten within about 6 and 4%, but one soft polar mode was 30% too low."}, "notes": ["The force constants are from frozen waves at 4 distinct wavevectors, on a superlattice that is at least 12 Å across.", "The LO–TO splitting is from Born charges and ε∞ found by perturbation theory with r²SCAN.", "The optical frequencies at Γ are without the shift of the longitudinal modes.", "The sums over the modes are given whether or not the crystal survives to each temperature, and leave out anharmonicity and thermal expansion.", "An instability between the calculated wavevectors could be missed, as could a weak one to a uniform strain.", "The Debye temperature is that of a Debye spectrum with the same mean frequency, and can lie far from the usual one, which rests on the sound waves.", "The dispersion's lines are in the reciprocal axes of the conventional cell, and run from Γ up to the wave that doubles the primitive cell. A point with * is interpolated, which is least sure for the lowest branches, and can make a real mode imaginary. At ζ = 0 the longitudinal modes have their shift for that direction.", "Wavevectors q are in the reciprocal axes of the conventional cell.", "The values leave out spin–orbit coupling.", "The remaining notes are on the crystal's structure and ground state.", "The gap in r²SCAN+rVV10 is typically 20 to 30% too narrow, by our tests.", "With spin–orbit coupling a gap in r²SCAN+rVV10 is usually too narrow, so it needn't be nearer the real one than the gap without."], "structure": {"cell": {"a": 6.179, "c": 12.318}, "sites": [["Mg", "2a", 0, 0, 0], ["Zn", "2b", 0, 0, 0.5], ["Zn", "4d", 0, 0.5, 0.25], ["Te", "8i", 0.2409, 0.2409, 0.3713]], "relaxed_in": "r²SCAN+rVV10", "starting_structure": "a calculated one from the Alexandria database"}, "values": {"has_imaginary_modes": false, "highest_frequency_cm-1": 277, "optical_frequencies_at_gamma_cm-1": [55, 55, 66, 74, 74, 74, 127, 128, 140, 165, 165, 172, 172, 173, 175, 175, 176, 184, 260, 260, 265], "highest_longitudinal_frequency_at_gamma_cm-1": 277, "frequencies_at_zone_boundary_cm-1": {"q = (1/2, 1/2, 0)": [40, 40, 42, 43, 47, 50, 68, 75, 110, 113, 133, 134, 169, 170, 171, 173, 174, 175, 176, 181, 186, 262, 266, 266], "q = (1/2, 0, 1/2)": [44, 51, 53, 58, 61, 62, 75, 79, 93, 101, 120, 127, 164, 166, 170, 171, 177, 177, 180, 184, 188, 257, 264, 270], "q = (0, 0, 1)": [44, 44, 51, 51, 54, 55, 55, 57, 86, 96, 138, 141, 166, 169, 169, 172, 172, 178, 178, 189, 194, 265, 265, 276]}, "dispersion_cm-1": {"(ζ, 0, 0)": {"ζ = 0": [0, 0, 0, 55, 55, 66, 74, 75, 75, 127, 128, 140, 165, 165, 172, 173, 173, 175, 176, 184, 192, 260, 265, 273], "ζ = 1/4*": [26, 31, 45, 59, 60, 61, 66, 73, 79, 123, 123, 134, 164, 168, 171, 171, 175, 176, 178, 182, 191, 260, 262, 272], "ζ = 1/2*": [45, 49, 50, 53, 64, 68, 72, 78, 90, 110, 112, 129, 165, 166, 170, 172, 177, 179, 180, 182, 188, 257, 264, 270], "ζ = 3/4*": [47, 49, 52, 55, 56, 60, 62, 66, 94, 98, 124, 134, 165, 171, 171, 173, 175, 177, 182, 186, 186, 263, 267, 268], "ζ = 1": [44, 44, 51, 51, 54, 55, 55, 57, 86, 96, 138, 141, 166, 169, 169, 172, 172, 178, 178, 189, 194, 265, 265, 276]}, "(ζ, ζ, 0)": {"ζ = 0": [0, 0, 0, 55, 55, 66, 74, 75, 75, 127, 128, 140, 165, 165, 172, 173, 173, 175, 176, 184, 192, 260, 265, 273], "ζ = 1/8*": [17, 22, 35, 55, 61, 62, 67, 74, 78, 126, 126, 137, 165, 167, 172, 173, 174, 175, 176, 182, 192, 261, 263, 272], "ζ = 1/4*": [31, 43, 54, 56, 57, 62, 67, 68, 78, 124, 125, 132, 166, 170, 171, 171, 175, 176, 177, 181, 189, 261, 263, 269], "ζ = 3/8*": [40, 46, 46, 51, 52, 54, 61, 75, 93, 123, 129, 132, 168, 169, 171, 174, 175, 176, 176, 183, 185, 263, 265, 266], "ζ = 1/2": [40, 40, 42, 43, 47, 50, 68, 75, 110, 113, 133, 134, 169, 170, 171, 173, 174, 175, 176, 181, 186, 262, 266, 266]}, "(0, 0, ζ)": {"ζ = 0": [0, 0, 0, 55, 55, 66, 75, 75, 75, 127, 128, 140, 165, 165, 172, 172, 173, 175, 175, 181, 198, 260, 260, 277], "ζ = 1/4*": [13, 13, 25, 55, 55, 64, 72, 72, 72, 129, 129, 136, 166, 166, 172, 172, 173, 175, 175, 183, 198, 261, 261, 277], "ζ = 1/2*": [26, 26, 48, 55, 55, 60, 65, 65, 66, 124, 132, 135, 169, 169, 171, 171, 171, 176, 176, 186, 196, 262, 262, 276], "ζ = 3/4*": [37, 37, 54, 54, 56, 58, 58, 60, 71, 109, 136, 139, 168, 169, 169, 172, 172, 177, 177, 188, 195, 264, 264, 276], "ζ = 1": [44, 44, 51, 51, 54, 55, 55, 57, 86, 96, 138, 141, 166, 169, 169, 172, 172, 178, 178, 189, 194, 265, 265, 276]}}, "density_of_states": {"bin_width_cm-1": 20, "percent_of_modes": [0, 3, 19, 12, 2, 5, 9, 0, 28, 10, 0, 0, 1, 11]}, "mean_frequency_cm-1": 136, "mean_frequency_by_element_cm-1": {"Mg": 239, "Zn": 137, "Te": 111}, "debye_temperature_of_the_mean_frequency_K": 262, "widest_gap_cm-1": 59, "branch_groups": [{"branches": 12, "range_cm-1": [0, 141], "kinetic_energy_percent": {"Te": 70, "Zn": 27}}, {"branches": 9, "range_cm-1": [164, 198], "kinetic_energy_percent": {"Zn": 64, "Te": 36}}, {"branches": 3, "range_cm-1": [257, 277], "kinetic_energy_percent": {"Mg": 87, "Te": 12}}], "zero_point_energy_meV_per_atom": 25.4, "vibrational_free_energy_meV_per_atom": {"50 K": 24, "100 K": 18, "200 K": -7, "298 K": -43, "600 K": -198, "1000 K": -463}, "vibrational_entropy_J_per_K_mol_atoms": {"50 K": 6.7, "100 K": 16.5, "200 K": 30.8, "298 K": 40.1, "600 K": 57.1, "1000 K": 69.7}, "isochoric_heat_capacity_J_per_K_mol_atoms": {"50 K": 10.2, "100 K": 17.9, "200 K": 22.7, "298 K": 23.9, "600 K": 24.7, "1000 K": 24.8}, "isochoric_specific_heat_at_298_K_J_per_g_K": 0.261, "mean_on_site_force_constant_N_per_m": {"Mg": 88, "Zn": 84, "Te": 117}, "rms_displacement_along_one_axis_at_298_K_Å": {"Mg": 0.128, "Zn": 0.127, "Te": 0.11}, "rms_displacement_along_one_axis_at_0_K_Å": {"Mg": 0.062, "Zn": 0.051, "Te": 0.04}, "rms_displacement_by_axis_at_298_K_Å": {"Mg": {"c": 0.13, "perpendicular to c": 0.128}, "Zn": {"c": 0.127, "perpendicular to c": 0.127}, "Te": {"c": 0.11, "perpendicular to c": 0.11}}}, "ground_state": {"method": "r²SCAN+rVV10", "program": "dft", "energy_above_hull_meV_per_atom": 14, "magnetic_order": "none"}, "notes_on_the_results": {"notes": ["The zone's boundary is listed only where a wave doubles the cell. The softest mode there has 62% of its kinetic energy on Te and 38% on Zn, and moves the atoms mostly perpendicular to c. Zn moves furthest."]}, "run_times": {"this_property": ["r²SCAN+rVV10 single point (8 atoms, 128 k-points): 16 s on 4 vCPUs (AMD EPYC).", "r²SCAN+rVV10 single point, 34 runs: from 8 s (8 atoms, 128 k-points) to 26 s (16 atoms, 64 k-points) on 16 vCPUs (AMD EPYC), summing to 9.9 min.", "r²SCAN DFPT permittivity and Born charges with their ground state (8 atoms, 75 k-points, 7×7×7 k-mesh for the density and further k-points of its own for the field's response): 39 s on 16 vCPUs (AMD EPYC).", "phonopy, phonon spectrum and thermal properties from given force constants (8 atoms): 2 s on 4 vCPUs (Intel Xeon).", "phonopy, phonon density of states from given force constants (8 atoms): 2 s on 4 vCPUs (Intel Xeon).", "phonopy, phonon dispersion from given force constants (8 atoms): 1 s on 4 vCPUs (Intel Xeon).", "Together these used 2.8 vCPU-hours."]}}